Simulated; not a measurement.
{"material": "amorphous Si₀.₆Al₀.₄O₁.₈ on monolayer MoS₂", "family": "amorphous insulators on monolayer channels", "design": {"channel": "MoS2", "host": "Si", "guest": "Al", "share": 0.4, "nitrogen": 0}, "what": "one periodic stack of amorphous Si₀.₆Al₀.₄O₁.₈ and monolayer MoS₂, with two interfaces", "formula": "Al18Mo12H8O85S24Si27", "method": "A stack is periodic, with one perfect trigonal prismatic sheet of 12 formula units between the two faces of a film of the insulator. The film was melted and quenched alone by the learned potential PET-MAD, with every mass set to 25 u, and four hydrogens on each face, which extra anions balance (two H₂O in an oxide). Restraints kept it within 21 Å, the anions apart, and each hydrogen on an anion near its face. That potential, with D3's dispersion, laid the sheet on the film and set the stack's height. Then r²SCAN+rVV10 relaxed its atoms for up to about eight steps at Γ, and r²SCAN at one other k-point lined up the sheet and the film's middle by the potentials at their atoms. The insulator's edges are medians over 6 cells of the glass alone, which PET-MAD quenched and r²SCAN relaxed. They are from PBE0 with 1/ε∞ of exact exchange, in one snapshot of PET-MAD's zero-point and 300 K vibrations. The sheet is cut from the 2H crystal, as r²SCAN+rVV10 relaxes that. Its edges are the free sheet's in HSE06, each moved as spin–orbit coupling moves r²SCAN's. The code is our DFT code, but for the crystal, the spin–orbit shifts and the glass's ε∞, which are VASP's.", "check_against_measurements": {"summary": "This method failed its check, against 20 barriers for holes by photoemission on MoS₂ and WS₂ of one or more layers. A change of insulator was 1.31 eV off (root mean square), where 0.5 was allowed and predicting no change gives 1.28. The values were 1.0 eV off, and the worst, one each of TiO₂ and ZnO, 2.5 eV. Three changes of channel on silica were 0.95 eV off, against 0.57. Six conduction edges by internal photoemission were from 0.4 eV too low to 1.4 eV too high. These figures are from before hydrogen was tethered to the anions in the melt. The channel's gap, which the barrier for electrons subtracts, is unchecked, as are the density, the permittivity and the bonds.", "properties": {}}, "caveats": ["The barriers rest on the dipoles of the film's faces, which the potential and the assumed amount of hydrogen set, and the standard errors leave that out. The potential feels no long-range field, and nothing keeps a film unpolarised. So a stack's barriers are for the film's middle, between faces whose own can differ by 2 eV. An insulator that is grown on a sheet may meet it quite differently, and its screening of the sheet's gap isn't included.", "A stack has a gap if r²SCAN gives it over 0.3 eV at its one k-point. The others are averaged in, and the mean is unsound if they are the majority.", "By our own rule, a cell is partly crystallised if its cations' strongest Bragg peak is over half a perfect crystal's. Glassy ones have 0.15 to 0.4 of it, and some lie between.", "The hybrid's gaps of these glasses can miss those of real films by about 2 eV either way. Silica's is 9.9 eV against a measured 8.9 (Afanas'ev and Stesmans, 2000).", "The quick quench leaves defects in some films, such as molecules of water, or silicon with under four anions."], "against_photoemission": "This very pair wasn't compared. In the check's SiO₂ on monolayer MoS₂, the insulator's conduction edge over the channel's valence edge is 1.41 eV above one group's measured value. In the check's SiO₂ on multilayer MoS₂, the insulator's conduction edge over the channel's valence edge is 0.97 eV above one group's measured value. This design may miss by another amount.", "this_stack": {"electron_barrier_ev": 2.158, "hole_barrier_ev": 4.462, "r2scan_gap_at_one_k_point_ev": 2.118}, "mean_of_all_stacks": {"electron_barrier_ev": 2.499, "hole_barrier_ev": 4.121, "percent_with_a_gap": 100.0}, "partly_crystallised": false, "strongest_bragg_peak_of_the_cations": 0.211, "closest_pair_across_without_hydrogen": {"atoms": "S–O", "angstrom": 2.81}, "hydrogens_on_no_anion": 0, "oxygens_with_two_or_more_hydrogens": 1, "silicons_with_under_four_anions": 1, "quench_ps": 13.8, "structure_from_learned_potential": {"lattice_angstrom": [[11.0, 0.0, 0.0], [-5.5, 9.526, 0.0], [0.0, 0.0, 27.115]], "sites_fractional": [["Mo", 0.1662, 0.6654, 0.0535], ["S", 0.833, 0.3304, 0.997], ["S", 0.8328, 0.3329, 0.1114], ["Mo", 0.3331, 0.9969, 0.0533], ["S", 0.0002, 0.6649, 0.9958], ["S", 0.9993, 0.6651, 0.1106], ["Mo", 0.1665, 0.1649, 0.0537], ["S", 0.8333, 0.8326, 0.9963], ["S", 0.8337, 0.8314, 0.1112], ["Mo", 0.333, 0.4988, 0.0538], ["S", 0.9995, 0.1651, 0.9969], ["S", 0.0003, 0.1647, 0.1116], ["Mo", 0.4993, 0.8327, 0.0535], ["S", 0.165, 0.4974, 0.9968], ["S", 0.1675, 0.5, 0.1111], ["Mo", 0.5004, 0.3317, 0.0538], ["S", 0.1665, 0.9983, 0.9962], ["S", 0.1655, 0.9961, 0.1097], ["Mo", 0.6678, 0.6653, 0.0538], ["S", 0.3332, 0.3319, 0.9965], ["S", 0.3339, 0.3326, 0.1112], ["Mo", 0.8332, 0.998, 0.0541], ["S", 0.501, 0.666, 0.997], ["S", 0.4999, 0.6668, 0.1105], ["Mo", 0.6664, 0.1643, 0.0542], ["S", 0.3326, 0.831, 0.9959], ["S", 0.3327, 0.8316, 0.1108], ["Mo", 0.8337, 0.4985, 0.0533], ["S", 0.5005, 0.1648, 0.9965], ["S", 0.4989, 0.1644, 0.1111], ["Mo", 0.999, 0.8304, 0.0531], ["S", 0.6666, 0.4982, 0.9962], ["S", 0.6679, 0.4983, 0.1107], ["Mo", 0.9996, 0.3315, 0.0545], ["S", 0.6675, 0.9989, 0.9967], ["S", 0.6663, 0.9978, 0.1114], ["O", 0.4532, 0.2106, 0.4788], ["O", 0.9605, 0.8995, 0.5423], ["O", 0.1011, 0.916, 0.2878], ["Si", 0.2209, 0.8495, 0.6154], ["O", 0.8753, 0.8036, 0.6424], ["Al", 0.5376, 0.0959, 0.474], ["Si", 0.3991, 0.546, 0.3857], ["O", 0.1731, 0.973, 0.6165], ["Si", 0.3773, 0.643, 0.4897], ["Si", 0.8823, 0.7117, 0.7995], ["Al", 0.6829, 0.646, 0.3441], ["O", 0.7473, 0.9162, 0.4153], ["O", 0.1323, 0.6659, 0.8593], ["O", 0.1871, 0.0244, 0.7484], ["O", 0.9986, 0.4884, 0.5232], ["O", 0.2749, 0.7783, 0.7605], ["O", 0.9296, 0.2594, 0.6549], ["O", 0.8882, 0.4035, 0.8804], ["Al", 0.2875, 0.1998, 0.7339], ["Si", 0.1227, 0.7702, 0.2854], ["O", 0.9299, 0.2324, 0.5587], ["Si", 0.6594, 0.6517, 0.2394], ["O", 0.5251, 0.7819, 0.4787], ["O", 0.7347, 0.0177, 0.695], ["Al", 0.8324, 0.2695, 0.4047], ["O", 0.574, 0.5747, 0.1939], ["Si", 0.8412, 0.4387, 0.8274], ["O", 0.3848, 0.5607, 0.5391], ["O", 0.897, 0.0229, 0.2797], ["O", 0.072, 0.7633, 0.4888], ["O", 0.8793, 0.4296, 0.3799], ["O", 0.1495, 0.3632, 0.5069], ["O", 0.1657, 0.182, 0.3048], ["O", 0.7045, 0.2587, 0.7183], ["O", 0.62, 0.7528, 0.6618], ["O", 0.5993, 0.8038, 0.7543], ["O", 0.3325, 0.5751, 0.8962], ["O", 0.9702, 0.8776, 0.8169], ["O", 0.4853, 0.2851, 0.7439], ["O", 0.3438, 0.6237, 0.3494], ["O", 0.3563, 0.9696, 0.4564], ["Si", 0.2982, 0.7409, 0.7033], ["Al", 0.7541, 0.1757, 0.6746], ["O", 0.1162, 0.7236, 0.58], ["O", 0.3456, 0.2654, 0.6698], ["Si", 0.8997, 0.9358, 0.395], ["O", 0.6305, 0.1344, 0.6281], ["Si", 0.03, 0.8957, 0.4918], ["O", 0.8632, 0.616, 0.5469], ["O", 0.7417, 0.6712, 0.7684], ["O", 0.8501, 0.2159, 0.2245], ["O", 0.2192, 0.102, 0.2151], ["Si", 0.3393, 0.77, 0.3531], ["O", 0.8483, 0.4155, 0.2808], ["O", 0.521, 0.6298, 0.8264], ["Si", 0.256, 0.4085, 0.5529], ["Al", 0.3122, 0.2327, 0.3475], ["O", 0.1802, 0.0408, 0.4899], ["Si", 0.0132, 0.6364, 0.5358], ["Si", 0.7141, 0.6054, 0.5341], ["O", 0.6723, 0.6718, 0.5792], ["O", 0.457, 0.8465, 0.6876], ["O", 0.2022, 0.78, 0.6689], ["O", 0.6498, 0.1308, 0.425], ["Si", 0.8633, 0.5028, 0.3311], ["O", 0.0602, 0.4809, 0.2221], ["O", 0.5761, 0.6459, 0.3936], ["Al", 0.2834, 0.4767, 0.748], ["Al", 0.9924, 0.937, 0.6052], ["O", 0.0307, 0.736, 0.7713], ["O", 0.4992, 0.8912, 0.3631], ["Si", 0.5138, 0.0786, 0.5879], ["Si", 0.9443, 0.3535, 0.2587], ["O", 0.2385, 0.9236, 0.8299], ["O", 0.2284, 0.7483, 0.3958], ["Si", 0.5898, 0.6609, 0.7719], ["O", 0.8267, 0.7463, 0.2434], ["O", 0.2608, 0.5598, 0.803], ["O", 0.0285, 0.3265, 0.3011], ["O", 0.3457, 0.5397, 0.4419], ["Si", 0.3898, 0.6522, 0.8438], ["O", 0.7289, 0.5216, 0.3387], ["Si", 0.0155, 0.2497, 0.6105], ["Al", 0.6456, 0.7541, 0.4484], ["O", 0.0006, 0.6606, 0.3212], ["Al", 0.2695, 0.1716, 0.6141], ["Al", 0.2304, 0.7857, 0.4557], ["O", 0.9542, 0.8794, 0.4399], ["O", 0.3662, 0.1491, 0.3027], ["O", 0.815, 0.1454, 0.3584], ["O", 0.4741, 0.5293, 0.7365], ["O", 0.2465, 0.5761, 0.7062], ["O", 0.4294, 0.8138, 0.8425], ["O", 0.379, 0.9213, 0.5956], ["O", 0.7219, 0.6825, 0.4833], ["Al", 0.3852, 0.9144, 0.8055], ["O", 0.0086, 0.0874, 0.3784], ["Al", 0.463, 0.2905, 0.5368], ["O", 0.3776, 0.4029, 0.3648], ["Si", 0.7092, 0.6884, 0.6375], ["O", 0.9111, 0.2783, 0.4606], ["O", 0.5773, 0.0913, 0.5336], ["Si", 0.3081, 0.0917, 0.4516], ["Al", 0.1285, 0.6239, 0.7915], ["Al", 0.5106, 0.4145, 0.6961], ["O", 0.3131, 0.2957, 0.5603], ["O", 0.1063, 0.7406, 0.2271], ["O", 0.2617, 0.6886, 0.4972], ["O", 0.503, 0.0693, 0.7792], ["Al", 0.9816, 0.1598, 0.3225], ["O", 0.0667, 0.1258, 0.6145], ["O", 0.2841, 0.1289, 0.399], ["Si", 0.2204, 0.0902, 0.274], ["O", 0.8468, 0.8167, 0.3494], ["O", 0.5949, 0.6515, 0.2919], ["O", 0.1714, 0.392, 0.6036], ["O", 0.8397, 0.5868, 0.8383], ["O", 0.6086, 0.442, 0.5304], ["Al", 0.6623, 0.0071, 0.384], ["Si", 0.6104, 0.8633, 0.6981], ["O", 0.4318, 0.1741, 0.5865], ["O", 0.9671, 0.471, 0.79], ["O", 0.6856, 0.3244, 0.8097], ["Si", 0.9898, 0.3375, 0.5108], ["Si", 0.121, 0.9096, 0.791], ["O", 0.6498, 0.5319, 0.6613], ["Al", 0.9143, 0.8798, 0.2858], ["Si", 0.5978, 0.2288, 0.7621], ["O", 0.2759, 0.8034, 0.3038], ["O", 0.2204, 0.302, 0.7521], ["H", 0.8494, 0.1316, 0.2363], ["H", 0.1451, 0.4767, 0.2186], ["H", 0.0912, 0.6473, 0.2181], ["H", 0.1839, 0.0182, 0.1953], ["H", 0.8258, 0.3768, 0.9083], ["H", 0.1572, 0.7626, 0.8675], ["H", 0.3979, 0.6055, 0.9234], ["H", 0.0609, 0.5936, 0.8807]]}, "structure_after_r2scan": {"lattice_angstrom": [[11.0, 0.0, 0.0], [-5.5, 9.526, 0.0], [0.0, 0.0, 27.115]], "sites_fractional": [["Mo", 0.1588, 0.6445, 0.0516], ["S", 0.8248, 0.3097, 0.9945], ["S", 0.8249, 0.3116, 0.1094], ["Mo", 0.3257, 0.9776, 0.0515], ["S", 0.9925, 0.6445, 0.9936], ["S", 0.9914, 0.6437, 0.109], ["Mo", 0.1591, 0.145, 0.0518], ["S", 0.8254, 0.8114, 0.9942], ["S", 0.8252, 0.8102, 0.1096], ["Mo", 0.3254, 0.4777, 0.0516], ["S", 0.9919, 0.1443, 0.9944], ["S", 0.9925, 0.1443, 0.1098], ["Mo", 0.492, 0.8118, 0.0514], ["S", 0.1572, 0.4765, 0.9944], ["S", 0.1596, 0.4781, 0.1092], ["Mo", 0.4924, 0.3114, 0.0516], ["S", 0.1587, 0.978, 0.9941], ["S", 0.1583, 0.9766, 0.1086], ["Mo", 0.6595, 0.6441, 0.0519], ["S", 0.3255, 0.3112, 0.994], ["S", 0.3262, 0.312, 0.1094], ["Mo", 0.8256, 0.9776, 0.052], ["S", 0.4937, 0.645, 0.9948], ["S", 0.4921, 0.6455, 0.1088], ["Mo", 0.6584, 0.1442, 0.0519], ["S", 0.3251, 0.8111, 0.9937], ["S", 0.3255, 0.8111, 0.1092], ["Mo", 0.8253, 0.4775, 0.0512], ["S", 0.4924, 0.1446, 0.9941], ["S", 0.4917, 0.1444, 0.1094], ["Mo", 0.9915, 0.8105, 0.0514], ["S", 0.6587, 0.4776, 0.9938], ["S", 0.6599, 0.4775, 0.109], ["Mo", 0.9918, 0.3105, 0.0521], ["S", 0.6596, 0.9784, 0.9942], ["S", 0.6583, 0.9774, 0.1095], ["O", 0.456, 0.2166, 0.4786], ["O", 0.9643, 0.9058, 0.5433], ["O", 0.1046, 0.9216, 0.289], ["Si", 0.222, 0.8556, 0.6162], ["O", 0.8768, 0.8105, 0.6432], ["Al", 0.5395, 0.1012, 0.474], ["Si", 0.4014, 0.5516, 0.3865], ["O", 0.1755, 0.98, 0.6175], ["Si", 0.38, 0.6506, 0.4906], ["Si", 0.8863, 0.7177, 0.8013], ["Al", 0.686, 0.653, 0.345], ["O", 0.75, 0.9234, 0.4156], ["O", 0.1354, 0.6697, 0.8606], ["O", 0.189, 0.031, 0.7499], ["O", 0.0029, 0.4953, 0.5237], ["O", 0.2778, 0.7853, 0.7613], ["O", 0.9317, 0.2671, 0.6552], ["O", 0.8942, 0.4058, 0.8798], ["Al", 0.2906, 0.2058, 0.7347], ["Si", 0.1242, 0.7747, 0.2861], ["O", 0.9323, 0.239, 0.5591], ["Si", 0.663, 0.6512, 0.2407], ["O", 0.5279, 0.7897, 0.4795], ["O", 0.7382, 0.0234, 0.694], ["Al", 0.8345, 0.2744, 0.4049], ["O", 0.5815, 0.5728, 0.1951], ["Si", 0.8458, 0.4445, 0.8282], ["O", 0.3867, 0.5672, 0.5399], ["O", 0.8972, 0.0251, 0.2807], ["O", 0.0748, 0.7706, 0.4895], ["O", 0.8842, 0.4367, 0.3817], ["O", 0.1518, 0.3684, 0.5071], ["O", 0.1667, 0.1865, 0.305], ["O", 0.7067, 0.264, 0.7186], ["O", 0.6195, 0.7577, 0.6613], ["O", 0.6061, 0.8108, 0.7542], ["O", 0.333, 0.5783, 0.8954], ["O", 0.9733, 0.8831, 0.819], ["O", 0.4888, 0.2914, 0.7443], ["O", 0.3444, 0.6272, 0.3499], ["O", 0.3584, 0.9754, 0.4563], ["Si", 0.3019, 0.7486, 0.7041], ["Al", 0.756, 0.1814, 0.6747], ["O", 0.1154, 0.7299, 0.581], ["O", 0.349, 0.2713, 0.6702], ["Si", 0.903, 0.9437, 0.3955], ["O", 0.6317, 0.1404, 0.6283], ["Si", 0.0335, 0.9033, 0.4927], ["O", 0.8635, 0.6191, 0.5464], ["O", 0.7466, 0.6771, 0.7694], ["O", 0.8374, 0.2137, 0.2275], ["O", 0.2167, 0.106, 0.2152], ["Si", 0.3403, 0.7736, 0.3538], ["O", 0.8444, 0.4176, 0.2833], ["O", 0.526, 0.6376, 0.8268], ["Si", 0.2579, 0.4147, 0.5533], ["Al", 0.3134, 0.2379, 0.3474], ["O", 0.1847, 0.0478, 0.491], ["Si", 0.0151, 0.6426, 0.5361], ["Si", 0.7157, 0.6119, 0.534], ["O", 0.6757, 0.6791, 0.5794], ["O", 0.4609, 0.8555, 0.689], ["O", 0.2055, 0.7875, 0.6698], ["O", 0.6522, 0.136, 0.4254], ["Si", 0.8651, 0.5084, 0.3329], ["O", 0.0443, 0.4799, 0.2205], ["O", 0.5777, 0.6528, 0.3942], ["Al", 0.2879, 0.4844, 0.7482], ["Al", 0.9947, 0.9441, 0.6062], ["O", 0.0347, 0.743, 0.7727], ["O", 0.5, 0.8951, 0.3644], ["Si", 0.5151, 0.0841, 0.588], ["Si", 0.9372, 0.3545, 0.2591], ["O", 0.243, 0.9308, 0.8308], ["O", 0.2297, 0.7509, 0.3967], ["Si", 0.5949, 0.6676, 0.7724], ["O", 0.83, 0.7465, 0.2463], ["O", 0.2657, 0.5677, 0.8027], ["O", 0.0277, 0.3303, 0.3001], ["O", 0.3483, 0.5473, 0.4428], ["Si", 0.3939, 0.6587, 0.8441], ["O", 0.7316, 0.528, 0.3419], ["Si", 0.0176, 0.2567, 0.6109], ["Al", 0.6475, 0.7618, 0.4487], ["O", 0.0027, 0.6653, 0.3221], ["Al", 0.2721, 0.1779, 0.6145], ["Al", 0.233, 0.7915, 0.4563], ["O", 0.9592, 0.8892, 0.4407], ["O", 0.3691, 0.1569, 0.3025], ["O", 0.8161, 0.1514, 0.3583], ["O", 0.4788, 0.5367, 0.737], ["O", 0.2528, 0.5844, 0.7061], ["O", 0.433, 0.8199, 0.8427], ["O", 0.3799, 0.9269, 0.5961], ["O", 0.7251, 0.6914, 0.4836], ["Al", 0.3889, 0.9217, 0.8066], ["O", 0.0107, 0.0959, 0.3788], ["Al", 0.4637, 0.2958, 0.5367], ["O", 0.3789, 0.4071, 0.3666], ["Si", 0.7111, 0.6946, 0.6378], ["O", 0.9126, 0.2828, 0.4611], ["O", 0.5781, 0.0957, 0.5337], ["Si", 0.3105, 0.0978, 0.4516], ["Al", 0.1322, 0.6315, 0.7928], ["Al", 0.5135, 0.4205, 0.6966], ["O", 0.3147, 0.3018, 0.5609], ["O", 0.1065, 0.7449, 0.228], ["O", 0.2647, 0.6964, 0.4985], ["O", 0.5069, 0.0762, 0.78], ["Al", 0.983, 0.1651, 0.322], ["O", 0.0694, 0.1332, 0.6148], ["O", 0.2843, 0.1331, 0.399], ["Si", 0.2229, 0.0959, 0.2738], ["O", 0.8506, 0.8229, 0.3507], ["O", 0.5968, 0.6546, 0.2929], ["O", 0.1734, 0.3993, 0.6039], ["O", 0.844, 0.5923, 0.8397], ["O", 0.6069, 0.4492, 0.5302], ["Al", 0.6641, 0.013, 0.3838], ["Si", 0.6134, 0.8692, 0.6982], ["O", 0.4334, 0.1798, 0.5864], ["O", 0.9712, 0.4792, 0.7901], ["O", 0.6898, 0.3323, 0.8098], ["Si", 0.9924, 0.3436, 0.5111], ["Si", 0.1243, 0.9167, 0.7928], ["O", 0.6528, 0.5385, 0.6618], ["Al", 0.9177, 0.8841, 0.2868], ["Si", 0.6015, 0.2357, 0.7628], ["O", 0.2776, 0.8083, 0.3046], ["O", 0.2259, 0.3102, 0.7522], ["H", 0.8391, 0.1301, 0.2381], ["H", 0.1208, 0.4691, 0.2086], ["H", 0.0828, 0.6491, 0.2185], ["H", 0.1894, 0.0265, 0.1936], ["H", 0.8341, 0.3659, 0.9082], ["H", 0.1643, 0.7642, 0.8723], ["H", 0.3965, 0.6003, 0.923], ["H", 0.073, 0.5948, 0.8833]]}, "definitions": "The barrier for holes is the channel's valence edge less the insulator's, and that for electrons is the insulator's conduction edge less the channel's. By our own rule, the glass's valence edge passes over one filled level for every 20 anions, which in oxides usually puts it 0.2 to 0.7 eV under the highest, and with nitrogen can put it further. Its conduction edge passes over up to as many empty levels that are spread over fewer than ten atoms.", "run_times": ["r²SCAN and HSE06 on the channel in our DFT code, 2 runs (3 to 12 atoms): 8 to 30 s each on 16 vCPUs (AMD EPYC, Intel Xeon).", "melt, quench and vibrations of the glass with PET-MAD, 6 runs (112 atoms): 2,626 to 3,510 s each on 4 vCPUs (AMD EPYC).", "r²SCAN relaxation of the glass in our DFT code, 6 runs (112 atoms): 91 to 248 s each on 16 vCPUs (AMD EPYC, Intel Xeon).", "levels of the glass in our DFT code, once with HSE06 and twice with dielectric-dependent PBE0, 6 runs (112 atoms): 170 to 353 s each on 16 vCPUs (AMD EPYC, Intel Xeon).", "melt and quench of the film with PET-MAD, 16 runs (138 atoms): 815 to 1,371 s each on 4 vCPUs (Intel Xeon).", "relaxation of the sheet on the film with PET-MAD and D3, 16 runs (174 atoms): 247 to 867 s each on 4 vCPUs (AMD EPYC, Intel Xeon).", "r²SCAN+rVV10 relaxation of the stack in our DFT code, 16 runs (174 atoms): 50 to 108 s each on 16 vCPUs (AMD EPYC, Intel Xeon)."]}